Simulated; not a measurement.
{"material": "PdBi", "space_group": "P6_3/mmc (194)", "method": "Plane-wave PAW DFT in our DFT code, on a perfect, fully ordered crystal, which may really be disordered, or stable only at another pressure or temperature. The main method, r²SCAN, relaxed it at 0 K within its space group, and searched its primitive cell for a lower electronic or magnetic state. Its Fermi surface is in r²SCAN, PBEsol, LAK (the meta-GGA of Lebeda, Aschebrock and Kümmel), HSE06 and r²SCAN with spin–orbit coupling, all from that structure and any moments, with no further search. Spin–orbit coupling is left out unless it's named. The interpolated bands were cut into sheets at a row of energies, for a thermal mean at 295 K, and Chambers's formula was summed over the electrons' semiclassical orbits on them, without magnetic breakdown. Except in any section on phonons, the scattering isn't calculated. Every state is assumed to have either the same mean free path λ or the same relaxation time, whose size then cancels from the weak-field Hall coefficient. In r²SCAN with spin–orbit coupling the sheets are the program's coarser ones, since the run with the usual ones failed. The Hall tensors for assumed scattering in r²SCAN with spin–orbit coupling, at 295 K, and any bands' parts of them, come instead from further runs, in which our own code summed the weak-field limit of Chambers's formula over the sheets' triangles, with no orbits. Those sheets were cut at the usual accuracy, though in r²SCAN with spin–orbit coupling without the program's optional refinement.", "definitions": "The Hall tensor R is that of E = (R B) × J, and is negative for electrons. Its mean is a third of its trace. The Hall density is 1/|eR|, from that mean, and counts the carriers only for a single round pocket. ρλ is the resistivity times an equal path, and its mean is that of the mean conductivity. The Hall mobility is the size of the mean R over the mean resistivity, so in an anisotropic metal it mixes directions. It's left out where the anisotropy is extreme, or puts it above the mobility for every choice of axes. The ballistic conductance is per area of the named plane. x lies along a, y in the plane of a and b, and z at right angles to both.", "tests": "Our tests, as shares of a Hall tensor's largest component (or of 0.5e-10 m³/C, if that is more), for assumed scattering: in the main method, finer meshes and sheets moved about 4,000 metals' tensors at 0 K by a median 0.3%, about one in 100 by over 10%, and the worst by 56%. Our own sum over the triangles stands in for the orbits where the usual sheets failed, where ρλ differs over tenfold between directions, or where the tensors at 0 and 295 K lie very far apart. In PBEsol, VASP with BoltzTraP2 repeated 131 cells of up to 8 atoms within a median 2.5% for equal paths and 5% for equal times, though a tenth were over about 20% off, and the worst 73%. The finer settings moved the mean transverse magnetoresistance at 100 T nm by a median 0.3% of itself and up to 20%, where it's over 0.001%. HSE06's k-mesh is twice as coarse as the others', and neither it nor the phonons' meshes were tested.", "lab_check": "Our Hall coefficients missed their lab check, which was fixed beforehand for equal paths. In 15 nonmagnetic compounds at room temperature, two of them silicides and none an aluminide, the main method's differed from the measured ones by a median 59%, with one sign wrong, and 5 of 14 elements' signs were wrong too. For equal times the compounds' differed by 57%, with no sign wrong. With the phonons' own scattering they differed by 39%, with no sign wrong, in the 14 that gave a value. Most of the measurements are of films or were read off figures, and three doubtful ones were left out. Other studies of three of our worst misses, which we looked for only afterwards, differ from those used by up to tenfold and lie nearer to ours, so these figures may overstate our errors up to twofold.", "series": ["The Bi–Pd system: Hall coefficients", "Crystals in P6_3/mmc with 2 Bi and 2 X in the primitive cell: Hall coefficients", "Crystals in P6_3/mmc with 2 Pd and 2 X in the primitive cell: Hall coefficients"], "doubts": ["Some of these results are doubtful; see the notes after them."], "with_the_phonons'_scattering": {"method": "The linearised Boltzmann equation was solved at 295 K, at each functional's own 0 K lattice and without spin–orbit coupling, with harmonic phonons and their couplings from density-functional perturbation theory. It leaves out thermal expansion, anharmonicity, defects and all other scattering. The mean free path is ρλ over the resistivity, averaged over three axes.", "by_method": {"r²SCAN": {"Hall_coefficient_1e-10_m3_C": {"field along a": -1.21, "field along c": -1.83, "mean": -1.42}, "resistivity_uohm_cm": {"along a": 10.4, "along c": 13.3, "mean": 11.2}, "mean_free_path_nm": 9.33, "Hall_mobility_cm2_V_s": 13.0, "cell_lengths_A": [4.266, 4.266, 5.744]}, "PBEsol": {"Hall_coefficient_1e-10_m3_C": {"field along a": -0.859, "field along c": -1.88, "mean": -1.2}, "resistivity_uohm_cm": {"along a": 10.3, "along c": 13.3, "mean": 11.1}, "mean_free_path_nm": 8.79, "Hall_mobility_cm2_V_s": 11.0, "cell_lengths_A": [4.26, 4.26, 5.626]}, "RPBE": {"Hall_coefficient_1e-10_m3_C": {"field along a": -1.1, "field along c": -2.03, "mean": -1.41}, "resistivity_uohm_cm": {"along a": 12.3, "along c": 16.2, "mean": 13.4}, "mean_free_path_nm": 7.89, "Hall_mobility_cm2_V_s": 11.0, "cell_lengths_A": [4.355, 4.355, 5.826]}}, "the_resistivity's_lab_check": "This method missed its lab check. At room temperature the main method differed from the measured phonon-limited resistivities of 10 compounds by a factor of 1.6 on average (7 too low). Studies of one compound can differ by 70%. It differed from 16 less certain values, most of which include defects' resistance, by a factor of 1.9 on average (15 too low)."}, "Hall_coefficient_at_295_K_for_assumed_scattering_1e-10_m3_C": {"r²SCAN": {"equal_mean_free_paths": {"field along a": -1.12, "field along c": -1.84, "mean": -1.36}, "equal_relaxation_times": {"field along a": -0.904, "field along c": -1.62, "mean": -1.14}}, "PBEsol": {"equal_mean_free_paths": {"field along a": -0.918, "field along c": -1.76, "mean": -1.2}, "equal_relaxation_times": {"field along a": -0.859, "field along c": -1.71, "mean": -1.14}}, "LAK": {"equal_mean_free_paths": {"field along a": -1.14, "field along c": -1.85, "mean": -1.37}, "equal_relaxation_times": {"field along a": -0.898, "field along c": -1.62, "mean": -1.14}}, "HSE06": {"equal_mean_free_paths": {"field along a": -1.17, "field along c": -1.75, "mean": -1.36}, "equal_relaxation_times": {"field along a": -0.879, "field along c": -1.49, "mean": -1.08}}, "r²SCAN with spin–orbit coupling": {"equal_mean_free_paths": {"field along a": -1.71, "field along c": -3.09, "mean": -2.17}, "equal_relaxation_times": {"field along a": -1.35, "field along c": -3.25, "mean": -1.98}}}, "its_mean_for_equal_paths": {"sign": "All 5 methods with a value have it negative, though they share that assumption.", "range_across_methods_1e-10_m3_C": 0.97, "as_percent_of_their_mean_size": 65.0}, "from_that_mean": {"r²SCAN": {"sign": "as of electrons", "Hall_density_1e22_per_cm3": 4.58, "Hall_density_per_atom": 1.04, "Hall_mobility_for_each_nm_of_path_cm2_V_s": 1.3}, "PBEsol": {"sign": "as of electrons", "Hall_density_1e22_per_cm3": 5.21, "Hall_density_per_atom": 1.18, "Hall_mobility_for_each_nm_of_path_cm2_V_s": 1.17}, "LAK": {"sign": "as of electrons", "Hall_density_1e22_per_cm3": 4.54, "Hall_density_per_atom": 1.03, "Hall_mobility_for_each_nm_of_path_cm2_V_s": 1.31}, "HSE06": {"sign": "as of electrons", "Hall_density_1e22_per_cm3": 4.59, "Hall_density_per_atom": 1.04, "Hall_mobility_for_each_nm_of_path_cm2_V_s": 1.31}, "r²SCAN with spin–orbit coupling": {"sign": "as of electrons", "Hall_density_1e22_per_cm3": 2.88, "Hall_density_per_atom": 0.651, "Hall_mobility_for_each_nm_of_path_cm2_V_s": 1.75}}, "by_band_in_r²SCAN_for_equal_paths": {"about": "The bands near the Fermi level, upwards in energy, but for those with next to no part. Two that a screw axis sticks together on a face of the zone count as one.", "bands": [{"percent_of_the_conductivity": 9.2, "part_of_the_mean_Hall_coefficient_1e-10_m3_C": 0.549}, {"percent_of_the_conductivity": 90.8, "part_of_the_mean_Hall_coefficient_1e-10_m3_C": -1.91}]}, "magnetoresistance": {"about": "The rise of the resistivity in a field, in % and to no finer than 0.001, for equal paths. It depends only on the field times the path. A mean is over fields and currents along x, y and z. These values have no lab check.", "transverse_mean": {"r²SCAN": {"100 T nm": 0.83, "1000 T nm": 26.0}, "PBEsol": {"100 T nm": 0.89, "1000 T nm": 27.0}, "LAK": {"100 T nm": 0.85, "1000 T nm": 27.0}, "HSE06": {"100 T nm": 0.84, "1000 T nm": 26.0}, "r²SCAN with spin–orbit coupling": {"100 T nm": 0.85, "1000 T nm": 30.0}}, "longitudinal_mean": {"r²SCAN": {"100 T nm": 0.39, "1000 T nm": 12.0}, "PBEsol": {"100 T nm": 0.39, "1000 T nm": 11.0}, "LAK": {"100 T nm": 0.4, "1000 T nm": 12.0}, "HSE06": {"100 T nm": 0.4, "1000 T nm": 12.0}, "r²SCAN with spin–orbit coupling": {"100 T nm": 0.33, "1000 T nm": 11.0}}, "in_r²SCAN_at_100_T_nm": {"field along x": {"current along x": 0.41, "current along y": 0.88, "current along z": 0.73}, "field along y": {"current along x": 0.88, "current along y": 0.42, "current along z": 0.73}, "field along z": {"current along x": 0.9, "current along y": 0.9, "current along z": 0.34}}}, "Fermi_surface": {"r²SCAN": {"rho_lambda_1e-16_ohm_m2": {"along a": 9.88, "along c": 11.9, "mean": 10.5}, "mean_speed_1e5_m_s": 10.6, "ballistic_conductance_1e15_S_m2": {"(0001)": 0.699, "(10-10)": 0.737, "(11-20)": 0.762, "(10-11)": 0.717}}, "PBEsol": {"rho_lambda_1e-16_ohm_m2": {"along a": 9.72, "along c": 11.6, "mean": 10.3}, "mean_speed_1e5_m_s": 9.89, "ballistic_conductance_1e15_S_m2": {"(0001)": 0.714, "(10-10)": 0.751, "(11-20)": 0.775, "(10-11)": 0.731}}, "LAK": {"rho_lambda_1e-16_ohm_m2": {"along a": 9.92, "along c": 11.8, "mean": 10.5}, "mean_speed_1e5_m_s": 10.7, "ballistic_conductance_1e15_S_m2": {"(0001)": 0.703, "(10-10)": 0.734, "(11-20)": 0.761, "(10-11)": 0.717}}, "HSE06": {"rho_lambda_1e-16_ohm_m2": {"along a": 9.74, "along c": 12.1, "mean": 10.4}, "mean_speed_1e5_m_s": 12.1, "ballistic_conductance_1e15_S_m2": {"(0001)": 0.693, "(10-10)": 0.742, "(11-20)": 0.771, "(10-11)": 0.723}}, "r²SCAN with spin–orbit coupling": {"rho_lambda_1e-16_ohm_m2": {"along a": 11.6, "along c": 14.3, "mean": 12.4}, "mean_speed_1e5_m_s": 8.98, "ballistic_conductance_1e15_S_m2": {"(0001)": 0.579, "(10-10)": 0.623, "(11-20)": 0.645, "(10-11)": 0.606}}}, "at_0_K": {"Hall_coefficient_1e-10_m3_C": {"r²SCAN": {"equal_mean_free_paths": {"field along a": -1.2, "field along c": -1.86, "mean": -1.42}, "equal_relaxation_times": {"field along a": -0.917, "field along c": -1.61, "mean": -1.15}}}, "largest_change_of_a_component_with_finer_meshes_and_sheets_in_r²SCAN": {"equal_mean_free_paths": {"1e-10_m3_C": 0.002, "percent_of_the_largest_component": 0.1}, "equal_relaxation_times": {"1e-10_m3_C": 0.004, "percent_of_the_largest_component": 0.3}}}, "copper_calculated_likewise": {"Hall_coefficient_at_295_K_1e-10_m3_C": {"with_the_phonons'_scattering": {"r²SCAN": -0.399, "PBEsol": -0.389, "RPBE": -0.477}, "equal_mean_free_paths": {"r²SCAN": -0.357, "PBEsol": -0.358, "LAK": -0.35, "HSE06": -0.375}, "equal_relaxation_times": {"r²SCAN": -0.452, "PBEsol": -0.453, "LAK": -0.444, "HSE06": -0.472}}, "transverse_magnetoresistance_at_100_T_nm_percent": {"r²SCAN": 0.027, "PBEsol": 0.027, "LAK": 0.027, "HSE06": 0.028}}, "structure_in_r²SCAN": {"conventional_cell": {"lengths_A": [4.2661, 4.2661, 5.7438], "angles_deg": [90.0, 90.0, 120.0]}, "primitive_vectors_A": [[4.2661, 0.0, 0.0], [-2.1331, 3.6946, 0.0], [0.0, 0.0, 5.7438]], "fractional_sites": [["Pd", 0.0, 0.0, 0.0], ["Pd", 0.0, 0.0, 0.5], ["Bi", 0.3333, 0.6667, 0.25], ["Bi", 0.6667, 0.3333, 0.75]]}, "notes_on_the_results": {"doubts": ["In HSE06 the program warned of a possible lower state, with a gap or unpaired spins, though true metals can get that warning too. None was searched for."]}, "run_times": ["r²SCAN relaxation of the crystal, with a search for lower electronic states, in our DFT code (4 atoms): 26 s on 32 vCPUs (AMD EPYC).", "r²SCAN Fermi sheets at 295 K, with their orbits in a magnetic field, in our DFT code (4 atoms): 213 s on 16 vCPUs (AMD EPYC).", "r²SCAN Fermi sheets at 0 K, with their orbits in a magnetic field, in our DFT code, 2 runs (4 atoms): 33 to 50 s each on 16 vCPUs (AMD EPYC 9755, Intel Xeon).", "PBEsol Fermi sheets at 295 K, with their orbits in a magnetic field, in our DFT code (4 atoms): 191 s on 16 vCPUs (Intel Xeon).", "LAK Fermi sheets at 295 K, with their orbits in a magnetic field, in our DFT code (4 atoms): 112 s on 16 vCPUs (AMD EPYC).", "HSE06 Fermi sheets at 295 K, with their orbits in a magnetic field, in our DFT code (4 atoms): 242 s on 16 vCPUs (Intel Xeon).", "r²SCAN with spin–orbit coupling Fermi sheets at 295 K, with their orbits in a magnetic field, in our DFT code, in which at least one calculation stopped for want of memory: 30 s on 16 vCPUs (AMD EPYC).", "r²SCAN with spin–orbit coupling Fermi sheets at 295 K, with their orbits in a magnetic field, in our DFT code (4 atoms): 26 s on 16 vCPUs (AMD EPYC).", "r²SCAN phonons and their Hall coefficient, in our DFT code (4 atoms): 824 s on 32 vCPUs (Intel Xeon).", "PBEsol relaxation of the crystal, with a search for lower electronic states, in our DFT code (4 atoms): 49 s on 32 vCPUs (Intel Xeon).", "PBEsol phonons and their Hall coefficient, in our DFT code (4 atoms): 348 s on 32 vCPUs (AMD EPYC).", "RPBE relaxation of the crystal, with a search for lower electronic states, in our DFT code (4 atoms): 94 s on 32 vCPUs (Intel Xeon).", "RPBE phonons and their Hall coefficient, in our DFT code (4 atoms): 304 s on 32 vCPUs (AMD EPYC).", "r²SCAN with spin–orbit coupling Fermi sheets at 295 K, for the sum over their triangles, in our DFT code (4 atoms): 39 s on 16 vCPUs (AMD EPYC)."]}